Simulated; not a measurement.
{"formula": "Ni6IrPt", "space_group": "P4/mmm", "property": "electric field gradients and quadrupole couplings", "method": {"name": "r²SCAN", "program": "our DFT code", "known_error": "These runs use our DFT code's usual PAW data, as the ground state did."}, "notes": ["The gradients are for atoms at rest. Vzz is the tensor's principal value of largest size. A coupling is the size of eQVzz/h, for the isotope's tabulated quadrupole moment Q (Stone, IAEA, INDC(NDS)-0833, 2021). A site's number counts its element's sites in the structure's order.", "Spin–orbit coupling is left out, which can move the gradients at and beside Ir and Pt. In our tests it moved some heavy elements' by next to nothing, and Bi's in Bi₂Se₃ by over half.", "We haven't compared a gradient at Pt with measurement, so the known error doesn't cover it.", "The gradients are those of the magnetic state, whose order, uneven filling of the orbitals or slight distortion can give a site a gradient or an asymmetry that the structure's symmetry forbids. Where it makes a site's atoms differ, the largest is given. An NQR line leaves out the hyperfine field of that order, which would split it.", "The remaining notes are on the crystal's structure and ground state.", "The magnetic orders were compared without spin–orbit coupling, which is strong on Ir, and can change which is lowest.", "r²SCAN can give a metal moments that are too large, or that the real one lacks, and can choose the wrong order."], "caution": "Some of these results are doubtful; see the notes after them.", "structure": {"cell": {"a": 3.611, "c": 7.222}, "sites": [["Ni", "1a", 0, 0, 0], ["Ni", "1b", 0, 0, 0.5], ["Ni", "4i", 0, 0.5, 0.2465], ["Ir", "1c", 0.5, 0.5, 0], ["Pt", "1d", 0.5, 0.5, 0.5]], "relaxed_in": "r²SCAN", "starting_structure": "a calculated one from the Alexandria database"}, "values": {"sites": {"Ni1": {"Vzz_1e21_V_per_m2": 1.67, "asymmetry": 0.0, "isotope": "61Ni", "quadrupole_coupling_size_MHz": 6.55, "highest_NQR_line_MHz": 3.27}, "Ni2": {"Vzz_1e21_V_per_m2": 2.01, "asymmetry": 0.0, "isotope": "61Ni", "quadrupole_coupling_size_MHz": 7.86, "highest_NQR_line_MHz": 3.93}, "Ni3": {"Vzz_1e21_V_per_m2": 2.65, "asymmetry": 0.06, "isotope": "61Ni", "quadrupole_coupling_size_MHz": 10.4, "highest_NQR_line_MHz": 5.2}, "Ir": {"Vzz_1e21_V_per_m2": -1.36, "asymmetry": 0.0, "Vzz_axis": "along c", "isotope": "191Ir", "quadrupole_coupling_size_MHz": 26.8, "highest_NQR_line_MHz": 13.4}, "Pt": {"Vzz_1e21_V_per_m2": 0.83, "asymmetry": 0.0}}}, "ground_state": {"method": "r²SCAN", "program": "our DFT code", "energy_above_hull_meV_per_atom": 21, "magnetic_order": "ferromagnetic"}, "notes_on_the_results": {"notes": ["By Löwdin's projections in our DFT code, Ir's d orbitals hold 8.13 electrons, and dxy + dx²−y² − (dxz + dyz)/2 − dz² is −0.01, with z along the axis of Vzz. These counts move charge from anions to cations, so they compare only between sites with like neighbours, and to about 0.03 electron. A positive imbalance makes Vzz more positive, but uneven p orbitals, which aren't counted, often outweigh it.", "The gradient at Pt is what is left of large parts that cancel.", "The gradient at Ir is less sure than the known error says.", "The gradient at Ni1, Ni2 and Ni3 is less sure than the known error says. In our repeats of gradients over 0.3 × 10²¹ V/m² that passed our other checks, our DFT code's and VASP's sizes differed by over a quarter at 17 of 48 sites of Ni, against 4% of the sites of most other elements.", "At Ni1, Ni2, Ni3 and Pt, a coarser mesh of k-points may change the gradient by up to a quarter, or by 0.04 × 10²¹ V/m² where it is small."]}, "run_times": {"this_property": ["Our DFT code, r²SCAN single point with electric field gradients (8 atoms, 4,096 k-points, spin-polarised): 1.7 min on 16 vCPUs (Intel Xeon).", "Our DFT code, r²SCAN single point with electric field gradients on a coarser k-mesh as a check (8 atoms, 1,960 k-points, spin-polarised): 3.8 min on 4 vCPUs (Intel Xeon).", "Our DFT code, r²SCAN single point (8 atoms, 968 k-points, spin-polarised): 2.5 min on 4 vCPUs (Intel Xeon).", "Together these used 52 vCPU-minutes."]}}